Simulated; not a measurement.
{"formula": "MgGeAs2", "space_group": "I-42d", "property": "Bader charges", "method": {"name": "r²SCAN, with Bader's analysis of the density", "program": "our DFT code", "known_error": "In our tests on over 100 crystals, our DFT code's and VASP's mean charges of an element differed by 0.01 e in the median, and by about 0.3 e at most, in perchlorates, where our DFT code's match a calculation with all the electrons."}, "notes": ["A Bader charge is not an oxidation state: in a salt it's usually smaller, and in an alloy it also counts how the atoms share the space.", "Our own script averages the atoms' charges, and gives any maximum of the density on a bond between two like atoms of a non-metal or metalloid to those atoms.", "The remaining notes are on the crystal's structure and ground state.", "The gap in r²SCAN is typically 20 to 30% too narrow, by our tests."], "structure": {"cell": {"a": 5.963, "c": 11.097}, "sites": [["Mg", "4a", 0, 0, 0], ["Ge", "4b", 0, 0, 0.5], ["As", "8d", 0.2753, 0.25, 0.125]], "relaxed_in": "r²SCAN", "starting_structure": "a calculated one from the Materials Project"}, "values": {"mean_charges_e": {"Mg": 1.59, "Ge": 0.55, "As": -1.07}, "mean_basin_volumes_Å3": {"Mg": 7.3, "Ge": 19.4, "As": 36.0}}, "ground_state": {"method": "r²SCAN", "program": "our DFT code", "energy_above_hull_meV_per_atom": 8, "magnetic_order": "none"}, "run_times": {"this_property": ["Our DFT code, r²SCAN single point with Bader charges (8 atoms, 200 k-points): 14 s on 4 vCPUs (AMD EPYC)."]}}